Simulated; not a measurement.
{"formula": "Gd3MnGaS7", "space_group": "P6_3", "property": "magnetic ordering temperature, exchange couplings and magnons", "method": {"name": "r²SCAN linear response, with a classical Monte Carlo", "program": "The DFT code and UppASD 6.0.2", "known_error": "On insulators it came within a fifth of the measured ordering temperature for 10 of 16 in our first test, but within a quarter for only 3 of 11 in a second, where it gave 0.5 to 5 times the measured one."}, "notes": ["These values belong to the calculated collinear order, which may well not be the real one, and another order would have others.", "The spins are turned slightly, with all the electrons free to relax, and the energy is mapped on E = −Σ J e·e over pairs of unit vectors, so a positive J favours parallel spins.", "The response is on a k-mesh of 30 points, with 492 empty bands and a smearing of 0.05 eV.", "The model leaves out anisotropy, which can hold a collinear order against a small gain.", "The Curie–Weiss temperature is much rougher than an ordering temperature, and can have the wrong sign where couplings compete.", "The spins' sizes are as the DFT code shares out the whole cell's spin among its atoms, which gives them much of what they induce around them.", "A coupling's neighbours are the number of such pairs that an atom of its first site has, on average.", "For Cr, Mn, Fe and Ni, r²SCAN's couplings are about 1.1 to 1.7 times too strong (judging by Alaei et al., arXiv:2504.15764). Classical spins order too low, which partly hides that in the temperature.", "The remaining notes are on the crystal's structure and ground state.", "r²SCAN can choose the wrong magnetic order, or give one to a crystal that really has none."], "caution": "Some of these results are doubtful; see the notes after them.", "structure": {"cell": {"a": 9.771, "c": 6.157}, "sites": [["Gd", "6c", 0.1519, 0.3787, 0], ["Mn", "2a", 0, 0, 0.3163], ["Ga", "2b", "1/3", "2/3", 0.4237], ["S", "2b", "1/3", "2/3", 0.7886], ["S", "6c", 0.0917, 0.5718, 0.2677], ["S", "6c", 0.1022, 0.2407, 0.5816]], "relaxed_in": "r²SCAN", "starting_structure": "a calculated one from the Materials Project"}, "values": {"neel_temperature_K": null, "mean_field_temperature_K": 373, "curie_weiss_temperature_K": -68, "model_keeps_the_order": false, "magnon_bandwidth_meV": null, "mean_spins_as_shares_of_the_whole_spin_μB": {"Gd": 6.99, "Mn": 4.76}, "chief_couplings": [{"pair": "Mn–Mn", "distance_Å": 3.08, "neighbours": 2, "spins": "opposed", "J_meV": -48.1}, {"pair": "Gd–Mn", "distance_Å": 3.42, "neighbours": 1, "spins": "opposed", "J_meV": -5.4}, {"pair": "Gd–Mn", "distance_Å": 3.77, "neighbours": 1, "spins": "parallel", "J_meV": -2.5}, {"pair": "Gd–Mn", "distance_Å": 5.3, "neighbours": 1, "spins": "parallel", "J_meV": 4.3}, {"pair": "Gd–Mn", "distance_Å": 8.56, "neighbours": 1, "spins": "33% opposed", "J_meV": 0.31}, {"pair": "Gd–Gd", "distance_Å": 4.46, "neighbours": 2, "spins": "opposed", "J_meV": 0.19}, {"pair": "Gd–Gd", "distance_Å": 4.46, "neighbours": 2, "spins": "opposed", "J_meV": 0.03}, {"pair": "Gd–Gd", "distance_Å": 5.59, "neighbours": 2, "spins": "parallel", "J_meV": -0.6}]}, "ground_state": {"method": "r²SCAN", "program": "dft", "energy_above_hull_meV_per_atom": 1, "magnetic_order": "antiferromagnetic"}, "notes_on_the_results": {"notes": ["In this calculation it is an insulator.", "All of one atom's couplings add up to: Gd +5.26, Mn +116 meV. In such a sum each counts as positive where it favours this order. The model fades them out between 7 and 14 Å, and each sum is of the faded ones, though the chief couplings are given whole. In the model, parallel spins lie 31 meV per spin above this order, with the structure held.", "Cooled in UppASD, the model ends in a spiral or canted state, 0.04 meV per spin below this order. That gain is 0.3% of the cooled state's energy. In that state the Gd–Mn pairs at 8.56 Å that are opposed in this order have a mean cosine of +0.47, and the Gd–Mn pairs at 8.56 Å that are parallel in this order have a mean cosine of +0.47.", "In a classical Monte Carlo (UppASD) the cooled state orders at 27 K, against 373 K in mean field. Since that state isn't the collinear order that was calculated, only the mean-field figure, which is nearly the same for both, is given as a value. Many other orders have almost the same energy, and the order in which the simulated sample began may only be frozen in, so the Monte Carlo's figure is an upper bound.", "With the same couplings, quantum spins that all had one S would have mean-field and Curie–Weiss temperatures (S + 1)/S times as large as these classical ones. But the model's moments differ in size, and if the real spins do too, no such factor holds.", "The remaining notes are on the crystal's structure and ground state.", "Without a U, the gap in r²SCAN of a compound with moments on an open d shell can be several times too narrow."]}, "run_times": {"this_property": ["r²SCAN single point (48 atoms, 18 k-points, spin-polarised, light settings): 23 s on 16 vCPUs (AMD EPYC).", "r²SCAN single point with exchange couplings (48 atoms, 30 k-points, spin-polarised): 50 min on 32 vCPUs (Intel Xeon).", "UppASD, classical Heisenberg Monte Carlo temperature scan with the model's ground state and spin waves (16 spins and 1,432 couplings per cell, supercells of some thousands of spins): 1.7 min on 16 vCPUs (AMD EPYC).", "Together these used 27 vCPU-hours."]}}